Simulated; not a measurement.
{"formula": "RuPd12Pt3", "space_group": "P4/mmm", "property": "Bader charges", "method": {"name": "r²SCAN, with Bader's analysis of the density", "program": "our DFT code", "known_error": "In our tests on over 100 crystals, our DFT code's and VASP's mean charges of an element differed by 0.01 e in the median, and by about 0.3 e at most, in perchlorates, where our DFT code's match a calculation with all the electrons."}, "notes": ["Sites are numbered by element in the order of the structure's list, and are given only where an element's atoms differ by 0.05 e or more.", "A Bader charge is not an oxidation state: in a salt it's usually smaller, and in an alloy it also counts how the atoms share the space.", "Our own script averages the atoms' charges, and gives any maximum of the density on a bond between two like atoms of a non-metal or metalloid to those atoms.", "Electrons between the atoms, as in an electride, count as an atom's unless the density has a maximum there.", "The values leave out spin–orbit coupling.", "The remaining notes are on the crystal's structure and ground state.", "The magnetic orders were compared without spin–orbit coupling, which is strong on Ru, and can change which is lowest.", "r²SCAN can give a metal moments that are too large, or that the real one lacks, and can choose the wrong order."], "structure": {"cell": {"a": 3.919, "c": 15.627}, "sites": [["Ru", "1a", 0, 0, 0], ["Pd", "1c", 0.5, 0.5, 0], ["Pd", "1d", 0.5, 0.5, 0.5], ["Pd", "2h", 0.5, 0.5, 0.2484], ["Pd", "4i", 0, 0.5, 0.1224], ["Pd", "4i", 0, 0.5, 0.3751], ["Pt", "1b", 0, 0, 0.5], ["Pt", "2g", 0, 0, 0.2508]], "relaxed_in": "r²SCAN", "starting_structure": "a calculated one from the Alexandria database"}, "values": {"mean_charges_e": {"Ru": 0.44, "Pd": 0.02, "Pt": -0.24}, "charges_of_unlike_sites_e": {"Pd1": -0.11, "Pd2": 0.08, "Pd3": 0.06, "Pd4": -0.03, "Pd5": 0.08}, "mean_basin_volumes_Å3": {"Ru": 14.4, "Pd": 14.5, "Pt": 17.0}}, "ground_state": {"method": "r²SCAN", "program": "our DFT code", "energy_above_hull_meV_per_atom": 40, "magnetic_order": "ferromagnetic"}, "run_times": {"this_property": ["Our DFT code, r²SCAN single point with Bader charges (16 atoms, 1,152 k-points, spin-polarised): 2.1 min on 16 vCPUs (Intel Xeon)."]}}